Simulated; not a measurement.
{"formula": "SrPd2In5", "space_group": "Immm", "property": "electric field gradients and quadrupole couplings", "method": {"name": "r²SCAN", "program": "dft", "known_error": "In our tests on 74 crystals, 83 quadrupole couplings of various elements lay typically 10% from the measured ones, and within 25% four times in five, though small ones can be far off."}, "notes": ["The gradients are for atoms at rest. Vzz is the tensor's principal value of largest size. A coupling is the size of eQVzz/h, for the isotope's tabulated quadrupole moment Q (Stone, IAEA, INDC(NDS)-0833, 2021). A site's number counts its element's sites in the structure's order.", "Spin–orbit coupling is left out, which can move the gradients at and beside In. In our tests it moved some heavy elements' by next to nothing, and Bi's in Bi₂Se₃ by over half."], "caution": "Some of these results are doubtful; see the notes after them.", "values": {"sites": {"Sr": {"Vzz_1e21_V_per_m2": 5.03, "asymmetry": 0.11, "isotope": "87Sr", "quadrupole_coupling_size_MHz": 37.1, "highest_NQR_line_MHz": 6.18}, "Pd": {"Vzz_1e21_V_per_m2": null}, "In1": {"Vzz_1e21_V_per_m2": -18.0, "asymmetry": 0.22, "Vzz_axis": "along c (towards a neighbouring Pd)", "isotope": "115In", "quadrupole_coupling_size_MHz": 336, "highest_NQR_line_MHz": 55.7}, "In2": {"Vzz_1e21_V_per_m2": -8.5, "asymmetry": 0.51, "Vzz_axis": "along b", "isotope": "115In", "quadrupole_coupling_size_MHz": 159, "highest_NQR_line_MHz": 25.9}}}, "structure": {"cell": {"a": 4.378, "b": 7.998, "c": 10.794}, "sites": [["Sr", "2a", 0, 0, 0], ["Pd", "4j", 0.5, 0, 0.2569], ["In", "2d", 0.5, 0, 0.5], ["In", "8l", 0, 0.1945, 0.3478]], "relaxed_in": "r²SCAN", "starting_structure": "a calculated one from the Alexandria database"}, "ground_state": {"method": "r²SCAN", "program": "dft", "energy_above_hull_meV_per_atom": 23, "magnetic_order": "none"}, "notes_on_the_results": {"notes": ["In 10²¹ V/m², Vzz comes out as +1.32 (asymmetry 0.58) at Pd. That isn't given as a value, since it's what is left of large parts that cancel, on which our codes have disagreed.", "By Löwdin's projections, In1's p orbital along the axis of Vzz holds 0.78 electrons, and the two across it 0.62 each on average; In2's p orbital along the axis of Vzz holds 0.75 electrons, and the two across it 0.66 each on average. These counts move charge from anions to cations, so they compare only between sites with like neighbours, and to about 0.03 electron. So small an imbalance says little about the gradient.", "At Sr, a coarser mesh of k-points may change the gradient by up to a quarter, or by 0.04 × 10²¹ V/m² where it is small."]}, "run_times": {"this_property": ["r²SCAN single point with electric field gradients, 2 runs (8 atoms): 12 s (1,080 k-points) and 27 s (2,160 k-points) on 16 vCPUs.", "r²SCAN single point (8 atoms, 540 k-points): 19 s on 4 vCPUs (AMD EPYC).", "Together these used 12 vCPU-minutes."]}}